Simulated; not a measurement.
{"formula": "Y2Pt3Al", "space_group": "P6_3/mmc", "property": "optical response and colour of a metal", "method": {"name": "r²SCAN", "program": "dft", "known_error": "In our tests on 21 metals, its reflectance near 633 nm missed the measured one by 4 percentage points in the median, but by 19 to 28 in copper, TiN and AuAl₂, and in an earlier test by 38 in VN."}, "notes": ["The spectrum is that of independent particles, without local fields or spin–orbit coupling. The free electrons' damping isn't calculated, but taken as 0.1 eV. The transitions between bands are smeared by 0.1 eV, and their lifetimes, which would smooth peaks and dips, are left out.", "A reflectance is a flat surface's at normal incidence, and the colour is that of its mirror reflection in daylight. They and ε are means over polarisations. The film is free-standing and has that mean ε, and the sunlight is AM1.5G. The sphere is far smaller than the wavelength, and a value for a range is a mean over photon energy.", "The lowest plasmon is taken as the first energy at which ε₁ rises through zero with an ε₂ under 2, or under 5 if that zero is sharp. The strongest peak of energy loss can lie far higher. Over 8 eV ε₁ often grazes zero, so the plasmon can be many eV wide, and another zero could have counted. Its energy hasn't been tested against measurement."], "structure": {"cell": {"a": 5.549, "c": 8.299}, "sites": [["Y", "4f", "1/3", "2/3", 0.0602], ["Pt", "6h", 0.832, 0.664, 0.25], ["Al", "2a", 0, 0, 0]], "relaxed_in": "r²SCAN", "starting_structure": "a calculated one from the Alexandria database"}, "values": {"unscreened_plasma_energy_of_free_electrons_eV": 3.56, "least_unscreened_plasma_energy_over_polarisations_eV": 2.81, "polarisation_of_plasmon_and_onset": "along c", "lowest_plasmon_eV": 14.04, "interband_onset_eV": null, "reflectance_percent": {"450 nm": 49, "550 nm": 51, "633 nm": 58, "650 nm": 59}, "permittivity_at_633_nm": {"ε1": -3.2, "ε2": 20}, "interband_ε2": {"0.5 eV": 75, "0.75 eV": 31, "1 eV": 29, "1.25 eV": 29, "1.5 eV": 24, "2 eV": 19, "3 eV": 15, "5 eV": 7.3}, "plasmonic_quality_−ε1/ε2_at_633_nm": 0.16, "colour_CIELAB": {"L*": 77, "a*": 3, "b*": 2, "C*": 4}, "sunlight_absorbed_by_an_opaque_piece_percent": 42, "daylight_through_a_10_nm_film_percent": 26, "width_of_hyperbolic_range_eV": 0.0, "absorption_of_a_small_sphere_in_water_um2_per_um3": {"400 to 700 nm": 16, "700 to 1350 nm": 4.5}, "mean_interband_ε2_from_800_to_2500_nm": 33}, "ground_state": {"method": "r²SCAN", "program": "dft", "energy_above_hull_meV_per_atom": 49, "magnetic_order": "none"}, "notes_on_the_results": {"notes": ["The free electrons' plasma energy is 3.56 eV (2.8 across c and 4.7 along c). The plasmon is given for light polarised along c, where the crystal conducts best. That polarisation's ε₁ first rises through zero at 2.79 eV, but with an ε₂ of 8.0 that is too damped to count as a plasmon. The lowest zero that is sharp, or has little loss, is the plasmon at 14.04 eV.", "For light polarised along c, the ε₂ of the transitions between bands is already over 1 at 0.3 eV, the lowest energy that is looked at, so no onset is given. A clear window, in which it stays under 1 just above the plasmon, is looked for only where the plasmon lies under 5 eV.", "The absorption of a small sphere of it in water has no strong, clear peak between 0.5 and 5 eV, but rises to 57 μm² per μm³ by 5 eV. The sphere's plasmon needs ε₁ near −3.5 and a small ε₂.", "From 3.01 eV to 4.52 eV, ε₁ is negative for one polarisation and positive for another, and that is the widest of several such stretches. But to count as hyperbolic it has to be larger in size than ε₂ in both, and no such range is 0.05 eV wide. Within that stretch it comes nearest at 3.36 eV, where ε is −6.3 + 11i across c and 2.8 + 9.2i along c."]}, "run_times": {"this_property": ["r²SCAN single point with independent-particle optics (12 atoms, 384 k-points, 199 bands, k·p interpolation between the k-points): 97 s on 4 vCPUs (AMD EPYC)."]}}